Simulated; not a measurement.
{"formula": "Nb2V3Ge", "space_group": "P6_3/mmc", "property": "electric field gradients and quadrupole couplings", "method": {"name": "r²SCAN", "program": "dft", "known_error": "In our tests on 74 crystals, 83 quadrupole couplings of various elements lay typically 10% from the measured ones, and within 25% four times in five, though small ones can be far off."}, "notes": ["The gradients are for atoms at rest. Vzz is the tensor's principal value of largest size. A coupling is the size of eQVzz/h, for the isotope's tabulated quadrupole moment Q (Stone, IAEA, INDC(NDS)-0833, 2021)."], "caution": "Some of these results are doubtful; see the notes after them.", "structure": {"cell": {"a": 4.936, "c": 8.517}, "sites": [["Nb", "4f", "1/3", "2/3", 0.0617], ["V", "6h", 0.8281, 0.6562, 0.25], ["Ge", "2a", 0, 0, 0]], "relaxed_in": "r²SCAN", "starting_structure": "a guess, made by putting other elements into another crystal's structure, and relaxing or resizing it with learned potentials"}, "values": {"sites": {"Nb": {"Vzz_1e21_V_per_m2": -4.36, "asymmetry": 0.0, "Vzz_axis": "along c (towards a neighbouring Nb)", "isotope": "93Nb", "quadrupole_coupling_size_MHz": 33.7, "highest_NQR_line_MHz": 5.62}, "V": {"Vzz_1e21_V_per_m2": 1.22, "asymmetry": 0.81, "isotope": "51V", "quadrupole_coupling_size_MHz": 1.54, "highest_NQR_line_MHz": 0.306}, "Ge": {"Vzz_1e21_V_per_m2": -6.35, "asymmetry": 0.0, "isotope": "73Ge", "quadrupole_coupling_size_MHz": 30.1, "highest_NQR_line_MHz": 5.01}}}, "ground_state": {"method": "r²SCAN", "program": "dft", "energy_above_hull_meV_per_atom": 21, "magnetic_order": "none"}, "notes_on_the_results": {"notes": ["By Löwdin's projections, Nb's d orbitals hold 4.37 electrons, and dxy + dx²−y² − (dxz + dyz)/2 − dz² is −0.02, with z along the axis of Vzz. These counts move charge from anions to cations, so they compare only between sites with like neighbours, and to about 0.03 electron. A positive imbalance makes Vzz more positive, but uneven p orbitals, which aren't counted, often outweigh it.", "At V and Ge, a coarser mesh of k-points may change the gradient by up to a quarter, or by 0.04 × 10²¹ V/m² where it is small.", "Where the asymmetry is near 1, Vzz's sign and axis say little."]}, "run_times": {"this_property": ["r²SCAN single point with electric field gradients (12 atoms, 1,352 k-points): 9 s on 16 vCPUs (AMD EPYC).", "r²SCAN single point with electric field gradients (12 atoms, 600 k-points): 16 s on 4 vCPUs (AMD EPYC).", "r²SCAN single point (12 atoms, 600 k-points): 23 s on 4 vCPUs (AMD EPYC).", "Together these used 5.0 vCPU-minutes."]}}